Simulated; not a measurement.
{"formula": "BaGdZn3GaO7", "space_group": "P6_3mc", "property": "electronic permittivity and Born charges", "method": {"name": "HSE06 perturbation theory, with the ions held, on the structure from r²SCAN, in its magnetic order", "program": "dft", "known_error": "In our tests of HSE06 on 15 magnetic insulators, beside four in which it gave no value or didn't finish, the electronic permittivity was typically 6% from the measured one, and no crystal's mean error was much over 10%, except in two compounds of Eu, whose values were 20 and 51% too high."}, "notes": ["The indices and the reflectance, at normal incidence, hold well below the gap and above the vibrations, and the polarisability is by Clausius and Mossotti's relation. A single permittivity is a mean over directions, and the single index and the reflectance follow from the mean electronic permittivity. The principal indices are listed lowest first, and the birefringence is their spread.", "Tensors have x along a and y in the plane of a and b, and a Born tensor is that of the atom at its site's listed position, with a row for each direction of the field. An element's sites are numbered in the structure's order.", "The remaining notes are on the crystal's structure and ground state.", "The gap in r²SCAN is typically 20 to 30% too narrow, by our tests.", "r²SCAN can choose the wrong magnetic order, or give one to a crystal that really has none."], "caution": "Some of these results are doubtful; see the notes after them.", "values": {"electronic_permittivity": 3.57, "refractive_index": 1.89, "principal_refractive_indices": [1.889, 1.889, 1.891], "birefringence": 0.002, "reflectance_below_the_gap": 0.095, "electronic_polarisability_Å3_per_formula_unit": 20.1, "electronic_permittivity_tensor": [[3.57, 0, 0], [0, 3.57, 0], [0, 0, 3.58]], "born_charges_e": [{"site": "Ba", "mean": 2.7, "tensor": [[2.66, 0, 0], [0, 2.66, 0], [0, 0, 2.79]]}, {"site": "Gd", "mean": 3.94, "tensor": [[3.89, 0, 0], [0, 3.89, 0], [0, 0, 4.06]]}, {"site": "Zn", "mean": 2.02, "tensor": [[2.02, 0.09, 0.01], [0.09, 2.12, -0.01], [-0.03, 0.02, 1.92]]}, {"site": "Ga", "mean": 2.71, "tensor": [[2.66, 0, 0], [0, 2.66, 0], [0, 0, 2.83]]}, {"site": "O1", "mean": -2.13, "tensor": [[-2.03, 0, 0], [0, -2.03, 0], [0, 0, -2.34]]}, {"site": "O2", "mean": -2.2, "tensor": [[-2.38, 0.4, 0.1], [0.4, -1.92, -0.06], [0.13, -0.08, -2.31]]}, {"site": "O3", "mean": -2.23, "tensor": [[-2.4, 0.15, 0.35], [0.15, -2.23, -0.2], [0.32, -0.19, -2.06]]}]}, "structure": {"cell": {"a": 6.367, "c": 10.38}, "sites": [["Ba", "2b", "1/3", "2/3", 0], ["Gd", "2b", "1/3", "2/3", 0.3469], ["Zn", "6c", 0.1701, 0.8299, 0.6614], ["Ga", "2a", 0, 0, 0.4113], ["O", "2a", 0, 0, 0.2311], ["O", "6c", 0.1573, 0.8427, 0.4704], ["O", "6c", 0.4935, 0.5065, 0.2089]], "relaxed_in": "r²SCAN", "starting_structure": "a calculated one from the Open Quantum Materials Database"}, "ground_state": {"method": "r²SCAN", "program": "dft", "energy_above_hull_meV_per_atom": 0, "magnetic_order": "ferromagnetic", "kind_of_order_is_decided_in_this_method": false}, "notes_on_the_results": {"notes": ["The structure's stability wasn't tested in HSE06. In r²SCAN a vibration at Γ is imaginary, at 79i cm⁻¹.", "The remaining notes are on the crystal's structure and ground state.", "The magnetic order is undecided, since the lowest states are too close to rank with confidence.", "The gap depends on the order: in r²SCAN and on the same k-points, another state, with opposed spins and no net moment, has a gap that is 0.06 eV wider."]}, "run_times": {"this_property": ["HSE06 single point (26 atoms, 18 k-points, spin-polarised): 59 s on 16 vCPUs (AMD EPYC).", "HSE06 DFPT permittivity and Born charges with their ground state (26 atoms, 18 k-points, further k-points of its own for the field's response, spin-polarised): 7.3 min on 32 vCPUs (AMD EPYC).", "Together these used 4.1 vCPU-hours."]}}